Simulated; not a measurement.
{"formula": "BaSrAg2As2", "space_group": "P-3m1", "property": "Bader charges", "method": {"name": "r²SCAN+rVV10, with Bader's analysis of the density", "program": "our DFT code", "known_error": "In our tests on over 100 crystals, our DFT code's and VASP's mean charges of an element differed by 0.01 e in the median, and by about 0.3 e at most, in perchlorates, where our DFT code's match a calculation with all the electrons."}, "notes": ["A Bader charge is not an oxidation state: in a salt it's usually smaller, and in an alloy it also counts how the atoms share the space.", "Our own script averages the atoms' charges, and gives any maximum of the density on a bond between two like atoms of a non-metal or metalloid to those atoms."], "caution": "The crystal's structure or ground state is in some doubt; see the notes after the results.", "structure": {"cell": {"a": 4.565, "c": 8.581}, "sites": [["Ba", "1a", 0, 0, 0], ["Sr", "1b", 0, 0, 0.5], ["Ag", "2d", "1/3", "2/3", 0.2671], ["As", "2d", "1/3", "2/3", 0.7402]], "relaxed_in": "r²SCAN+rVV10", "starting_structure": "a calculated one from the Open Quantum Materials Database"}, "values": {"mean_charges_e": {"Ba": 1.33, "Sr": 1.44, "Ag": -0.23, "As": -1.15}, "mean_basin_volumes_Å3": {"Ba": 26.8, "Sr": 19.0, "Ag": 23.8, "As": 30.7}}, "ground_state": {"method": "r²SCAN+rVV10", "program": "our DFT code", "energy_above_hull_meV_per_atom": 0, "magnetic_order": "none"}, "notes_on_the_results": {"notes": ["The remaining notes are on the crystal's structure and ground state.", "In r²SCAN+rVV10, a gap as narrow as this crystal's is often half the real one, or less."]}, "run_times": {"this_property": ["Our DFT code, r²SCAN+rVV10 single point with Bader charges (6 atoms, 320 k-points): 15 s on 4 vCPUs (AMD EPYC)."]}}